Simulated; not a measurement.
{"formula": "Mn4InSnC2", "space_group": "P-6m2", "property": "Mössbauer parameters", "of": {"nucleus": "119Sn"}, "method": {"name": "r²SCAN", "program": "dft", "known_error": "In our tests its isomer shifts missed 27 measured ones by 0.12 mm/s on average, and its splittings were typically a quarter off, and too large for tin(II)."}, "notes": ["The parameters are for atoms at rest. Velocities are for the γ ray of 23.87 keV. The splitting has the sign of eQVzz, for the excited level's tabulated quadrupole moment Q of −132 mb (Stone, IAEA, INDC(NDS)-0833, 2021).", "The hyperfine field rests on the calculated magnetic order, leaves out its orbital and dipolar parts, and isn't given as a value. At Sb in Pd₂MnSb it was 15% too large (Phys. Rev. C 13, OSTI 7362589).", "The isomer shift is against CaSnO₃ or SnO₂, from the density at the nucleus by a straight line that is fitted to the measured shifts of 27 sites. How well it ranks similar crystals hasn't been tested.", "Spin–orbit coupling is left out, which can move the gradients at and beside In and Sn. In our tests it moved some heavy elements' by next to nothing, and Bi's in Bi₂Se₃ by over half.", "The gradients are those of the magnetic state, whose order, uneven filling of the orbitals or slight distortion can give a site a gradient or an asymmetry that the structure's symmetry forbids.", "The remaining notes are on the crystal's structure and ground state.", "r²SCAN puts grey tin, the reference for Sn, about 0.1 eV per atom too far below white tin, the metal (against the real difference in Mehl et al., arXiv:2010.07168). So a metal's formation energy can be about 0.1 eV too high for each Sn atom, as our fit to measured intermetallics also finds, with a wide scatter. That changes its energy above the hull only where elemental Sn is a competing phase.", "r²SCAN can give a metal moments that are too large, or that the real one lacks, and can choose the wrong order."], "structure": {"cell": {"a": 3.055, "c": 13.087}, "sites": [["Mn", "2g", 0, 0, 0.322], ["Mn", "2h", "1/3", "2/3", 0.1733], ["In", "1a", 0, 0, 0], ["Sn", "1d", "1/3", "2/3", 0.5], ["C", "2i", "2/3", "1/3", 0.2462]], "relaxed_in": "r²SCAN", "starting_structure": "a calculated one from the Open Quantum Materials Database"}, "values": {"sites": {"Sn": {"isomer_shift_mm_per_s": 2.24, "quadrupole_splitting_mm_per_s": 1.31, "Vzz_1e21_V_per_m2": -15.9, "asymmetry": 0, "Vzz_axis": "along c", "contact_hyperfine_field_T": null}}}, "ground_state": {"method": "r²SCAN", "program": "dft", "energy_above_hull_meV_per_atom": 95, "magnetic_order": "antiferromagnetic"}, "notes_on_the_results": {"notes": ["At Sn the calculation gives a contact hyperfine field of size 81.2 T.", "By Löwdin's projections, Sn's valence shell holds 1.52 s and 2.88 p electrons, of which the p orbital along the axis of Vzz holds 1.19 electrons, and the two across it 0.85 each on average. These counts move charge from anions to cations, so they compare only between sites with like neighbours, and to about 0.03 electron. In our tests such counts followed large changes of a gradient, but not always those of about 10%. In a few test crystals an s electron was worth about +3.6 mm/s of shift, and a p electron −0.4."]}, "run_times": {"this_property": ["r²SCAN single point with electric field gradients, 2 runs (16 atoms, spin-polarised): 46 s (512 k-points) and 84 s (1,323 k-points) on 16 vCPUs (Intel Xeon).", "r²SCAN single point (16 atoms, 512 k-points, spin-polarised): 57 s on 16 vCPUs (Intel Xeon).", "Together these used 50 vCPU-minutes."]}}